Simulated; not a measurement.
{"formula": "Eu5Pb3", "space_group": "I4/mcm", "property": "surface energy and work function", "of": {"face": "(1 1 0)", "terminations": ["2 Eu, with Pb at 1.09 Å beneath it as cut", "Eu2Pb2, with 2 Eu at 1.80 Å beneath it as cut"]}, "method": {"name": "r²SCAN on a slab", "program": "dft", "known_error": "In our r²SCAN tests on four faces of Fe and Ni, work functions were 0.25 to 1.0 eV too low, and Fe's mean surface energy matched measurement; other magnets' are untested."}, "notes": ["The slab was started in the crystal's magnetic order, and no other was tried at the face.", "The surface stress is rough: in our test on one face of a metal, it went from 0.8 to 1.9 N/m with the mesh and the thickness.", "The moments are sizes, for each element's outermost atoms, however deep those lie. Each is within a sphere whose radius is about 0.4 of its atom's shortest bond, so a change in that bond at the face changes the value by that alone.", "The cut breaks 16.9 Eu–Eu (3.61 to 4.14 Å) and 16.9 Eu–Pb (3.32 to 3.73 Å) bonds per nm², for the two new faces together.", "The slab's two sides differ, so its energy and stress are their means, and any pair of numbers is in the order of the terminations.", "The slab is bare and stoichiometric. A learned potential (PET-OMat) chose its cut and starting positions, from which r²SCAN relaxed it, with its middle held. A reconstruction may have been missed, and no other thickness was tried.", "The values leave out spin–orbit coupling.", "The remaining notes are on the crystal's structure and ground state.", "r²SCAN puts Eu's filled 4f levels too high, which narrows the gap of a compound of divalent Eu or closes it, and its volume can be 5% too small.", "r²SCAN can choose the wrong magnetic order in a metal."], "caution": "The crystal's structure or ground state is in some doubt; see the notes after the results.", "values": {"mean_surface_energy_J_per_m2": 0.84, "work_function_eV": [2.87, 3.51], "mean_tensile_surface_stress_averaged_over_directions_N_per_m": 0.1, "outer_atoms_move_out_from_slab_middle_A": [{"Eu": -0.07}, {"Eu": 0.06, "Pb": -0.28}], "moment_within_spheres_of_topmost_atoms_μB": [{"Eu": 6.98}, {"Eu": 7.01}], "their_moment_within_spheres_in_the_crystal_μB": [{"Eu": 6.91}, {"Eu": 6.96}]}, "structure": {"cell": {"a": 12.92, "c": 6.461}, "sites": [["Eu", "4b", 0, 0.5, 0.25], ["Eu", "16k", 0.0848, 0.2175, 0], ["Pb", "4a", 0, 0, 0.25], ["Pb", "8h", 0.1585, 0.6585, 0]], "relaxed_in": "r²SCAN", "starting_structure": "a measured one from the Crystallography Open Database", "slab": {"atoms": 64, "thickness_A": 18.3, "surface_cell": {"a": 6.46, "b": 18.27, "gamma": 90.0}}}, "ground_state": {"method": "r²SCAN", "program": "dft", "energy_above_hull_meV_per_atom": 0, "magnetic_order": "antiferromagnetic"}, "notes_on_the_results": {"notes": ["Another cut of this face gives 0.79 J/m².", "The remaining notes are on the crystal's structure and ground state.", "Learned potentials relaxed some other structures of this formula and put them higher, and DFT didn't calculate them, so one may still be lower.", "Spin–orbit coupling takes the ground state's density of states at the Fermi level from 1.47 to 2.06 per eV per atom. So large a change may come from a sharp peak, and is then unreliable."]}, "run_times": {"this_property": ["The learned potential PET-OMat, first guess at the structure, which DFT may not use (32 atoms): 8 s on 4 vCPUs (AMD EPYC).", "The learned potential PET-OMat, screening and relaxations of candidate slabs, 3 runs (at most 96 atoms): from 57 s (1 face) to 4.4 min (9 faces) on 16 vCPUs (AMD EPYC), summing to 6.5 min.", "r²SCAN relaxation in a fixed cell, 2 runs (96 atoms, 6 k-points, spin-polarised, cell with vacuum): 7.3 min (6 steps) and 8.1 min (7 steps) on 32 vCPUs (Intel Xeon).", "r²SCAN relaxation in a fixed cell, 3 runs (spin-polarised, cell with vacuum): from 3.8 min (32 atoms, 18 k-points, 5 steps) to 12 min (64 atoms, 12 k-points, 5 steps) on 16 vCPUs, summing to 21 min.", "r²SCAN single point, 8 runs (spin-polarised): from 94 s (32 atoms, 216 k-points) to 13 min (96 atoms, 12 k-points, cell with vacuum) on 16 vCPUs, summing to 49 min.", "Together these used 29 vCPU-hours.", "These runs were for 5 cuts of its faces together."]}}